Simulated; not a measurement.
{"formula": "Ba5Ag3", "space_group": "I4/mcm", "property": "relaxed structure and formation energy", "method": {"name": "r²SCAN", "program": "dft", "known_error": "On alloys and other crystals with few anions or none in our tests, it missed measured formation enthalpies by 0.05 eV per atom and volumes by 1.5% on average. Its competing phases and elements may have used any of our builds. Put on one zero, their energies agreed within 0.13 meV per atom in nine of ten, but about one magnetic run in fifty ended in another state."}, "notes": ["A learned potential took the relaxation's first steps, and DFT finished it. No distortion of lower symmetry was looked for, except any that an order of spins or orbitals brings, so the crystal may be unstable against one.", "The hull is built from a list of measured and predicted phases of these elements, in the same method. Most of those were relaxed by a learned potential and then loosely by DFT, which in a few left the potential's cell as it was.", "In our tests the cohesive energies of 22 transition metals missed by 0.4 eV per atom on average, and a compound carries its elements' errors in proportion.", "The states at the Fermi level are averaged over about 0.1 eV.", "A label such as Ba1 counts that element's sites, in the structure's order.", "The formation energy is relative to bcc Ba and fcc Ag.", "Our list of phases has no other structure of this formula, so none was compared."], "caution": "Some of these results are doubtful; see the notes after them.", "values": {"formation_energy_eV_per_atom": -0.182, "energy_above_hull_meV_per_atom": 18, "cohesive_energy_eV_per_atom": 2.53, "band_gap_eV": 0.0, "states_at_fermi_level_per_eV_per_atom": 0.76, "unenhanced_sommerfeld_coefficient_mJ_per_K2_per_mol_of_atoms": 1.79, "density_g_per_cm3": 5.07, "volume_Å3_per_atom": 41.34, "magnetic_order": "ferromagnetic", "kind_of_order_is_decided_in_this_method": false, "net_moment_μB_per_formula_unit": 0.34, "dimensions_of_bonding": 3, "is_polar": false, "nearest_neighbours_Å": {"Ag–Ag": 2.89, "Ba–Ag": 3.53}, "neighbours": {"Ba1": "6 Ag (4 at 3.55 and 2 at 4.22 Å) and 8 Ba at 4.07 Å", "Ba2": "5 Ag (2 at 3.53, 1 at 3.59 and 2 at 3.75 Å) and 4 Ba (2 at 4.07, 1 at 4.13 and 1 at 4.30 Å)", "Ag1": "10 Ba (8 at 3.75 and 2 at 4.22 Å)", "Ag2": "1 Ag at 2.89 Å and 8 Ba (4 at 3.53, 2 at 3.55 and 2 at 3.59 Å)"}, "lowest_mixture_of_other_formulas": [{"formula": "BaAg", "space_group": "Pnma", "share_of_atoms": 0.75, "formation_energy_eV_per_atom": -0.267, "structure_is_from": "the Materials Project"}, {"formula": "Ba", "share_of_atoms": 0.25}], "energy_above_that_mixture_meV_per_atom": 18}, "structure": {"cell": {"a": 8.849, "c": 16.897}, "sites": [["Ba", "4c", 0, 0, 0], ["Ba", "16l", 0.1717, 0.6717, 0.1424], ["Ag", "4a", 0, 0, 0.25], ["Ag", "8h", 0.3845, 0.8845, 0]], "relaxed_in": "r²SCAN", "before_relaxation": {"source": "a guess, made by putting other elements into another crystal's structure, and relaxing or resizing it with learned potentials", "space_group": "I4/mcm", "cell": {"a": 8.743, "c": 16.525}, "sites": [["Ba", "4c", 0, 0, 0], ["Ba", "16l", 0.1729, 0.6729, 0.1438], ["Ag", "4a", 0, 0, 0.25], ["Ag", "8h", 0.3865, 0.8865, 0]]}}, "notes_on_the_results": {"notes": ["The relaxed crystal is itself among the listed phases, one built by analogy with a form of Ca₅Ag₃.", "The magnetic order is undecided, since a rougher run with opposed spins, which are slight within the atomic spheres, ended near or below parallel spins and wasn't followed up. DFT often gives a metal weak moments that the real one lacks, so this one's may not be real."]}, "run_times": {"relaxation_and_ground_state": ["The learned potential PET-MAD, first guess at the structure, which DFT may not use (16 atoms): 10 s on 4 vCPUs (Intel Xeon).", "r²SCAN single point, 2 runs (16 atoms): 21 s (75 k-points, light settings) and 44 s (16 k-points, spin-polarised) on 4 vCPUs (Intel Xeon).", "r²SCAN single point, 8 runs (16 atoms, 75 k-points, spin-polarised, light settings): 16 s to 2.5 min each on 16 vCPUs, summing to 5.8 min.", "r²SCAN relaxation, 4 runs (16 atoms): from 24 s (75 k-points, 5 steps) to 99 s (147 k-points, spin-polarised, 4 steps) on 16 vCPUs (Intel Xeon), summing to 3.9 min.", "r²SCAN single point with band energies (16 atoms, 147 k-points, bands at 61 k-points, spin-polarised): 86 s on 16 vCPUs (Intel Xeon).", "Together these used 3.1 vCPU-hours."]}}